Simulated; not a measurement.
{"formula": "Au2HfAl", "space_group": "Fm-3m", "property": "cell", "units": {"volume": "Å³ per atom", "a": "Å"}, "notes": ["A calculated cell leaves out zero-point and thermal expansion, unless its method names them.", "The starting structure is a calculated one from the Materials Project, with 4 atoms in the primitive cell.", "A method without structure_from relaxed the crystal itself. Its time sums all of its runs on this crystal, with any search of magnetic orders. A method with structure_from starts from that ground state, whose runs its time leaves out, and so does one with relaxed_again_from, which then relaxes the crystal by its own method. Runs on elements and free atoms, which many crystals share, are mostly left out too. Machines differ, so like runs' times can differ severalfold. K-points are counted before symmetry."], "calculated": {"learned potentials": [{"method": "MACE-MPA-0 (a learned potential that was trained on PBE), at its own relaxed structure and not DFT's", "program": "UPET 0.3.1; MACE 0.3.16; ASE 3.30", "calculation": "a look by learned potentials", "values": {"volume": 17.98}, "vCPU_hours": 0.46, "longest_run": "The learned potentials MACE-MPA-0, PET-MAD, PET-OMat and PET-OMATPES, relaxation in each (9 atoms): 42 s on 4 vCPUs (AMD EPYC)", "time_is_shared_with": ["PET-MAD", "PET-OMATPES", "PET-OMat"]}, {"method": "PET-MAD (a learned potential that was trained on r²SCAN), at its own relaxed structure and not DFT's", "program": "UPET 0.3.1; MACE 0.3.16; ASE 3.30", "calculation": "a look by learned potentials", "values": {"volume": 17.85}, "vCPU_hours": 0.46, "longest_run": "The learned potentials MACE-MPA-0, PET-MAD, PET-OMat and PET-OMATPES, relaxation in each (9 atoms): 42 s on 4 vCPUs (AMD EPYC)", "time_is_shared_with": ["PET-OMATPES", "PET-OMat", "MACE-MPA-0"]}, {"method": "PET-OMat (a learned potential that was trained on PBE), at its own relaxed structure and not DFT's", "program": "UPET 0.3.1; MACE 0.3.16; ASE 3.30", "calculation": "a look by learned potentials", "values": {"volume": 18.04}, "vCPU_hours": 0.46, "longest_run": "The learned potentials MACE-MPA-0, PET-MAD, PET-OMat and PET-OMATPES, relaxation in each (9 atoms): 42 s on 4 vCPUs (AMD EPYC)", "time_is_shared_with": ["PET-MAD", "PET-OMATPES", "MACE-MPA-0"]}, {"method": "PET-OMATPES (a learned potential that was trained on r²SCAN), at its own relaxed structure and not DFT's", "program": "UPET 0.3.1; MACE 0.3.16; ASE 3.30", "calculation": "a look by learned potentials", "values": {"volume": 17.63}, "vCPU_hours": 0.46, "longest_run": "The learned potentials MACE-MPA-0, PET-MAD, PET-OMat and PET-OMATPES, relaxation in each (9 atoms): 42 s on 4 vCPUs (AMD EPYC)", "time_is_shared_with": ["PET-MAD", "PET-OMat", "MACE-MPA-0"]}], "the local density approximation": [{"method": "LDA", "program": "our DFT code", "values": {"volume": 17.07, "a": 6.488}, "vCPU_hours": 0.032, "longest_run": "Our DFT code, LDA single point with band energies (4 atoms, 9×9×9 k-mesh, bands at 108 k-points): 8 s on 4 vCPUs (AMD EPYC)"}], "GGAs": [{"method": "AM05", "program": "VASP 6.6.1", "values": {"volume": 17.4, "a": 6.529}}, {"method": "BLYP", "program": "our DFT code", "values": {"volume": 19.04, "a": 6.729}, "vCPU_hours": 0.038, "longest_run": "Our DFT code, BLYP relaxation (4 atoms, 8×8×8 k-mesh, 5 steps): 9 s on 4 vCPUs (AMD EPYC)"}, {"method": "PBE", "program": "VASP 6.6.1", "values": {"volume": 18.11, "a": 6.617}}, {"method": "PBE", "program": "our DFT code", "values": {"volume": 18.16, "a": 6.623}, "vCPU_hours": 0.036, "longest_run": "Our DFT code, PBE relaxation (4 atoms, 14×14×14 k-mesh, 4 steps): 11 s on 4 vCPUs (AMD EPYC)"}, {"method": "PBEsol", "program": "our DFT code", "values": {"volume": 17.49, "a": 6.541}, "vCPU_hours": 0.031, "longest_run": "Our DFT code, PBEsol single point with band energies (4 atoms, 9×9×9 k-mesh, bands at 108 k-points): 7 s on 4 vCPUs (AMD EPYC)"}, {"method": "PBEsol", "program": "VASP 6.6.1", "values": {"volume": 17.46, "a": 6.537}}, {"method": "revPBE", "program": "our DFT code", "values": {"volume": 18.43, "a": 6.656}, "vCPU_hours": 0.047, "longest_run": "Our DFT code, revPBE relaxation (4 atoms, 14×14×14 k-mesh, 4 steps): 11 s on 4 vCPUs (AMD EPYC)"}, {"method": "RPBE", "program": "our DFT code", "values": {"volume": 18.54, "a": 6.669}, "vCPU_hours": 0.037, "longest_run": "Our DFT code, RPBE relaxation (4 atoms, 8×8×8 k-mesh, 5 steps): 9 s on 4 vCPUs (AMD EPYC)"}], "GGAs with dispersion forces": [{"method": "BEEF-vdW", "program": "VASP 6.6.1", "values": {"volume": 18.34, "a": 6.645}}, {"method": "optB86b-vdW", "program": "VASP 6.6.1", "values": {"volume": 17.75, "a": 6.573}}, {"method": "optB88-vdW", "program": "VASP 6.6.1", "values": {"volume": 18.06, "a": 6.611}}, {"method": "PBE+D3", "program": "our DFT code", "values": {"volume": 17.56, "a": 6.55}, "vCPU_hours": 0.031, "longest_run": "Our DFT code, PBE+D3 single point with band energies (4 atoms, 9×9×9 k-mesh, bands at 108 k-points): 7 s on 4 vCPUs (AMD EPYC)"}, {"method": "rev-vdW-DF2", "program": "VASP 6.6.1", "values": {"volume": 17.8, "a": 6.58}}, {"method": "revPBE+D3", "program": "our DFT code", "values": {"volume": 17.31, "a": 6.519}, "vCPU_hours": 0.036, "longest_run": "Our DFT code, revPBE+D3 single point with band energies (4 atoms, 9×9×9 k-mesh, bands at 108 k-points): 8 s on 4 vCPUs (AMD EPYC)"}, {"method": "rVV10", "program": "VASP 6.6.1", "values": {"volume": 18.5, "a": 6.664}}, {"method": "vdW-DF-cx", "program": "VASP 6.6.1", "values": {"volume": 17.54, "a": 6.547}}, {"method": "vdW-DF2", "program": "VASP 6.6.1", "values": {"volume": 19.56, "a": 6.789}}, {"method": "vdW-DF3-opt2", "program": "VASP 6.6.1", "values": {"volume": 17.74, "a": 6.572}}], "meta-GGAs": [{"method": "LAK", "program": "VASP 6.6.1", "values": {"volume": 18.31, "a": 6.641}}, {"method": "MS2", "program": "VASP 6.6.1", "values": {"volume": 17.38, "a": 6.527}}, {"method": "OFR2", "program": "VASP 6.6.1", "values": {"volume": 17.46, "a": 6.538}}, {"method": "revTPSS", "program": "VASP 6.6.1", "values": {"volume": 17.47, "a": 6.539}}, {"method": "r²SCAN", "program": "our DFT code", "values": {"volume": 17.75, "a": 6.573}, "vCPU_hours": 0.067, "longest_run": "Our DFT code, r²SCAN relaxation (4 atoms, 14×14×14 k-mesh, 4 steps): 17 s on 4 vCPUs (AMD EPYC)"}, {"method": "r²SCAN", "program": "VASP 6.6.1", "values": {"volume": 17.67, "a": 6.563}}, {"method": "r²SCAN", "program": "ABINIT 10.8.3", "values": {"volume": 17.72, "a": 6.57}}, {"method": "r²SCAN+D3", "program": "our DFT code", "values": {"volume": 17.49, "a": 6.541}, "vCPU_hours": 0.042, "longest_run": "Our DFT code, r²SCAN+D3 single point (4 atoms, 8×8×8 k-mesh, spin-polarised, light settings): 7 s on 4 vCPUs (AMD EPYC)"}, {"method": "r²SCAN+D4", "program": "our DFT code", "values": {"volume": 17.61, "a": 6.556}, "vCPU_hours": 0.033, "longest_run": "Our DFT code, r²SCAN+D4 single point with band energies (4 atoms, 9×9×9 k-mesh, bands at 108 k-points): 8 s on 4 vCPUs (AMD EPYC)"}, {"method": "r²SCAN+rVV10", "program": "our DFT code", "values": {"volume": 17.56, "a": 6.55}, "vCPU_hours": 0.059, "longest_run": "Our DFT code, r²SCAN+rVV10 relaxation (4 atoms, 8×8×8 k-mesh, 5 steps): 10 s on 4 vCPUs (AMD EPYC)"}, {"method": "r²SCAN-L", "program": "VASP 6.6.1", "values": {"volume": 17.98, "a": 6.602}}, {"method": "SCAN", "program": "VASP 6.6.1", "values": {"volume": 17.23, "a": 6.509}}], "hybrid functionals": [{"method": "B3LYP", "program": "our DFT code", "values": {"volume": 18.53, "a": 6.668}, "vCPU_hours": 0.38, "longest_run": "Our DFT code, B3LYP relaxation (4 atoms, 7×7×7 k-mesh, 5 steps): 70 s on 16 vCPUs (AMD EPYC)"}, {"method": "HSE06", "program": "our DFT code", "values": {"volume": 17.82, "a": 6.582}, "vCPU_hours": 0.44, "longest_run": "Our DFT code, HSE06 relaxation (4 atoms, 7×7×7 k-mesh, 4 steps): 83 s on 16 vCPUs (Intel Xeon)"}, {"method": "HSE06", "program": "VASP 6.6.1", "values": {"volume": 17.69, "a": 6.566}}, {"method": "HSE06+D3", "program": "our DFT code", "values": {"volume": 17.05, "a": 6.486}, "vCPU_hours": 0.57, "longest_run": "Our DFT code, HSE06+D3 relaxation (4 atoms, 7×7×7 k-mesh, 5 steps): 1.9 min on 16 vCPUs (Intel Xeon)"}, {"method": "HSEsol", "program": "our DFT code", "values": {"volume": 17.41, "a": 6.531}, "vCPU_hours": 0.89, "longest_run": "Our DFT code, HSEsol relaxation (4 atoms, 7×7×7 k-mesh, 5 steps): 3.1 min on 16 vCPUs (AMD EPYC)"}, {"method": "PBE0", "program": "our DFT code", "values": {"volume": 17.81, "a": 6.581}, "vCPU_hours": 0.32, "longest_run": "Our DFT code, PBE0 relaxation (4 atoms, 7×7×7 k-mesh, 4 steps): 57 s on 16 vCPUs (AMD EPYC)"}, {"method": "r²SCAN0", "program": "our DFT code", "values": {"volume": 17.6, "a": 6.554}, "vCPU_hours": 0.33, "longest_run": "Our DFT code, r²SCAN0 relaxation (4 atoms, 7×7×7 k-mesh, 4 steps): 60 s on 16 vCPUs (AMD EPYC)"}, {"method": "r²SCANh", "program": "our DFT code", "values": {"volume": 17.68, "a": 6.565}, "vCPU_hours": 0.57, "longest_run": "Our DFT code, r²SCANh relaxation (4 atoms, 7×7×7 k-mesh, 4 steps): 1.9 min on 16 vCPUs (AMD EPYC)"}]}}